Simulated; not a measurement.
{"formula": "CaNpF6", "space_group": "Fm-3m", "property": "orbital make-up of the electronic states", "method": {"name": "r²SCAN+U (U = 1 eV on Np), with Löwdin's projections of the states", "program": "dft", "known_error": "We haven't tested it with a U on an f shell, and without a U another choice of orbitals often changes a share by 10 to 60% of itself, and typically moves a centre by 0.1 eV, or by 0.3 for an early metal's d and 0.7 for a metal's p."}, "notes": ["The DFT code projects the states on free atoms' orbitals, made orthogonal by Löwdin's method, and our own script averages over energy, so counts and shares are approximate.", "A shell's centre is the mean energy of the middle 80% of its filled states, over all its element's atoms, and its marks are the means around their 10% and 90% points. Its count includes its share of the bonds, so a formally empty shell has one too.", "What a shell has below the lowest energy that is counted, as in the 2s bands of N, O and F, is left out, so its count can be short.", "Energies are from the valence-band top, and states are counted down to −12 eV. A shell may have gaps between its marks, so its centre is a mean and needn't be a level. Weight in a distant band can pull a mark far out, and the centre too.", "The U lowers the filled states of the shell that it acts on and raises the empty ones, so these figures depend on its size.", "In reality the 5f states of Np are much changed by spin–orbit coupling and by correlation, which are left out, so their figures are only a rough guide.", "The shares of the highest filled and the lowest empty state are means over any states that are degenerate with them. Those within 0.3 eV can differ, since a flatter band nearby can outweigh that state.", "The rest of the states lies in shells that aren't named, such as most elements' outer s, or in no orbital, as between the atoms. Most metals' empty p shells aren't projected on, so their neighbours' counts and shares take in part of that weight.", "The empty d shell of Ca is projected on for the shares, and not for the counts.", "The d shells of Ca and Np are wide enough to take in part of the neighbours' states, so their weight in the filled states can be too high.", "The remaining notes are on the crystal's structure and ground state.", "The ground state's moments on neptunium are the spins alone, without the orbital moments that spin–orbit coupling brings. The real moments on neptunium, and their order, may be quite different, or they may vanish.", "With spin–orbit coupling a gap in r²SCAN+U is usually too narrow, so it needn't be nearer the real one than the gap without.", "r²SCAN+U can choose the wrong magnetic order, or give one to a crystal that really has none."], "caution": "The crystal's structure or ground state is in some doubt; see the notes after the results.", "structure": {"cell": {"a": 8.85}, "sites": [["Ca", "4a", 0, 0, 0], ["Np", "4b", 0.5, 0.5, 0.5], ["F", "24e", 0.2544, 0, 0]], "relaxed_in": "r²SCAN+U (U = 1 eV on Np)", "starting_structure": "a calculated one from the Open Quantum Materials Database"}, "values": {"filled_shells": {"Np 6d": {"electrons_per_atom": 1.1, "centre_eV": -4.21, "lower_mark_eV": -5.0, "upper_mark_eV": -3.7}, "Np 5f": {"electrons_per_atom": 3.6, "centre_eV": -0.78, "lower_mark_eV": -3.6, "upper_mark_eV": 0.0}, "F 2p": {"electrons_per_atom": 5.6, "centre_eV": -3.54, "lower_mark_eV": -4.6, "upper_mark_eV": -2.9}}, "shares_within_0.3_eV_of_the_valence_band_top_percent": {"Np 5f": 87, "F 2p": 12, "the rest": 1}, "shares_within_0.3_eV_of_the_conduction_band_bottom_percent": {"Np 5f": 93, "F 2p": 5, "the rest": 1}, "shares_of_the_highest_filled_state_percent": {"Np 5f": 86, "F 2p": 13, "the rest": 1}, "shares_of_the_lowest_empty_state_percent": {"Np 5f": 100}, "other_spins_edge_below_the_valence_band_top_eV": 2.75, "other_spins_edge_above_the_conduction_band_bottom_eV": 0.24, "top_and_bottom_have_opposite_spins": false}, "ground_state": {"method": "r²SCAN+U", "program": "dft", "energy_above_hull_meV_per_atom": 75, "magnetic_order": "ferromagnetic", "kind_of_order_is_decided_in_this_method": false}, "notes_on_the_results": {"notes": ["The remaining notes are on the crystal's structure and ground state.", "The crystal lies 75 meV per atom above another structure of this formula, one from our own calculations in space group Pmn2_1.", "The magnetic order is undecided, since the lowest states are too close to rank with confidence.", "The electrons with a U may settle in several states, and this is the lowest that a search found in this cell."]}, "run_times": {"this_property": ["r²SCAN+U single point with density of states, 2 runs (8 atoms, 5×5×5 k-mesh, 11×11×11 k-mesh for the density of states, spin-polarised): 10 to 12 s each on 16 vCPUs (Intel Xeon).", "Of these, the runs added for the analysis of the shells (methods run: r²SCAN+U) used 2.7 vCPU-minutes.", "Of these, the runs added for the analysis of the band edges (methods run: r²SCAN+U) used 3.2 vCPU-minutes.", "A calculation may also rest on runs that weren't added for it."]}}